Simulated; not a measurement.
{"formula": "KBePO4", "space_group": "Pna2_1", "property": "point defect", "of": {"defect": "Cl on O's site", "site": ["O", "4a", 0.2474, 0.043, 0.2255]}, "method": {"name": "r²SCAN supercell at one k-point, searched from several starting structures in PBEsol, relaxed in VASP, given its energies by single points in our DFT code, corrected for its size, and set against HSE06's band edges", "program": "VASP 6.6.1 for the supercells' structures, with our DFT code for their energies, our DFT code for the band edges and the permittivity, and pydefect 0.10.1 for the correction", "known_error": "Twenty donors' levels were 0.15 eV from measured ones on average, but the seven deeper than 0.1 eV were 0.4 off and the worst 1.4; formation energies were 0.5 eV off for Schottky and Frenkel pairs, nearly all in halides, and a like calculation of neutral oxygen vacancies was 0.8 eV off. All those tests but the oxygen vacancies' had VASP's energies for the supercells, and not our DFT code's. The cells weren't relaxed again in our DFT code, which would usually change the energies only slightly. A capture's relaxation and emission peak are more sensitive to that."}, "notes": ["The remaining notes are on the crystal's structure and ground state.", "The gap in r²SCAN is typically 20 to 30% too narrow, by our tests."], "caution": "Some of these results are doubtful; see the notes after them.", "values": {"host_band_gap_eV": 7.21, "stable_charges": [1, -1], "further_charges_may_be_stable": true, "transition_levels": [{"charges": "+1/-1", "above_valence_band_eV": 4.51, "below_conduction_band_eV": 2.7}], "formation_energy_with_fermi_level_at_valence_band_top_eV": {"+1": -1.38, "0": 3.18, "-1": 7.64}, "formation_energy_with_fermi_level_in_mid_gap_eV": 2.23, "growth_for_these_energies": {"favours_the_defect": "most", "chemical_potentials_from_elements_at_0_K_eV": {"Cl": -1.78, "O": -3.37}, "in_equilibrium_with": ["elemental P", "solid KBe₂P₃O₁₀ (structure by analogy)", "solid KCl from the Materials Project", "solid Be₃(PO₄)₂ (structure by analogy)"]}, "capture_of_a_carrier": {"charge_before": -1, "captures": "hole", "zero_phonon_line_eV": 4.46, "relaxation_energy_eV": 1.88, "mean_phonon_energy_meV": 74, "huang_rhys_factor": 25.2, "classical_barrier_to_nonradiative_capture_eV": 0.89, "emission_peak_if_radiative_eV": 2.58, "emission_width_at_300_K_eV": 0.93}}, "structure": {"cell": {"a": 8.342, "b": 8.503, "c": 4.93}, "sites": [["K", "4a", 0.0019, 0.2133, 0], ["Be", "4a", 0.1836, 0.4113, 0.5112], ["P", "4a", 0.191, 0.5813, 0.0126], ["O", "4a", 0.009, 0.5914, 0.0126], ["O", "4a", 0.241, 0.2388, 0.6096], ["O", "4a", 0.2474, 0.043, 0.2255], ["O", "4a", 0.2486, 0.4513, 0.2085]], "relaxed_in": "r²SCAN", "starting_structure": "a measured one from the Crystallography Open Database"}, "ground_state": {"method": "r²SCAN", "program": "our DFT code", "energy_above_hull_meV_per_atom": 0, "magnetic_order": "none"}, "notes_on_the_results": {"notes": ["Charges from +1 to −1 were calculated, in a supercell of 56 atoms whose images lie 9.7 Å apart. There, at one mean-value k-point, away from Γ, VASP relaxed 14 defect structures with PBEsol, and then, with r²SCAN, the best at each charge that the defect held. A relaxation stops, often at its first step in the second functional, once it is predicted to gain under 4 meV more in the first or 8 meV in the second, and that gain is counted. One that runs out of steps may have up to 50 meV left. The size correction (after Kumagai and Oba) uses a static permittivity of 6.0 to 7.0 by axis. Of three sites it is on the one that is lowest at a charge of +1, by 0.06 and 0.44 eV in PBEsol. Its other charges were started only there, and on another site its levels may differ. Of the four sites that O has, only three were calculated.", "Aligned by the mean electrostatic potential, HSE06's valence-band top lies 0.86 eV below r²SCAN's, and its conduction-band bottom 0.28 eV above r²SCAN's, whose gap is 6.08 eV with the supercell's settings. Unless it is said below, a deep level stays put while those edges move, so its depth changes by that edge's shift.", "The formation energies and levels are from single points in our DFT code with r²SCAN, at the same k-point, on the structures that VASP relaxed: the perfect cell's and the defect's at charges of +1, 0 and −1. The elements' energies are our DFT code's too, as the chemical potentials are. The structures, the spins, the orbitals that decide which states count and the relaxation that follows a capture are VASP's. So are r²SCAN's own gap and band edges above, and the energy by which the perfect crystal traps a carrier, which therefore compares only roughly with the energies here.", "The level (+1/−1) takes more than one electron at once, but there the charge 0 lies 0.05 eV higher, so near that a negative U isn't shown.", "At a charge of +1, it has 1 P at 2.07 Å, 1 Be at 2.31 Å and 1 K at 2.80 Å, where O had 1 P at 1.54 Å, 1 Be at 1.64 Å and 1 K at 2.74 Å, and lies 0.5 Å off the site. At a charge of −1, it has 1 Be at 2.14 Å and 3 K at 2.75 to 2.98 Å, where O had 1 P at 1.54 Å, 1 Be at 1.64 Å and 1 K at 2.74 Å (of which 1 P is now 3.21 Å away), and lies 2.0 Å off the site.", "At a charge of −1 the defect can capture a hole from the valence-band top, which frees 4.46 eV. The atoms then move, by 4.4 amu^½ Å in mass-weighted distance, and give 1.88 eV to phonons, so the emission peaks at 2.58 eV. Of that relaxation, 0.56 eV is the correction for the cell's size, mostly for the ions' polarisation beyond it. The motion and its forces are only those within the cell. By the forces that set off that motion, the phonons' mean energy is 74 meV, and so the Huang–Rhys factor is 25. That makes the band 0.88 eV wide at half its height in the cold, and 0.93 eV at 300 K. The two states' parabolas cross 0.89 eV up, which is the classical barrier to capture without light. Any error in HSE06's gap passes into these energies. This capture is at the level (0/−1), 4.46 eV above the valence-band top and 2.75 eV below the conduction-band bottom. That isn't among the levels above, since the state at a charge of 0 misses being stable by 0.05 eV where it comes nearest. In that state, with one unpaired electron and 44% of the atoms' spin on one P, it has 1 Be at 2.08 Å, 2 K at 2.79 to 2.89 Å and 1 P at 2.84 Å, where O had 1 P at 1.54 Å, 1 Be at 1.64 Å and 1 K at 2.74 Å, and lies 1.5 Å off the site. Stiff modes rule the phonons' mean energy, so the Huang–Rhys factor is a lower bound. The hole is taken from its band's edge, though by this method it first traps itself in this crystal, by 0.92 eV, which would lower the zero-phonon line by as much. In our tests in GaN, this method's emission peaks were 0.15 to 0.9 eV too low.", "At a charge of −1 at least one starting structure didn't settle, or rearranged the whole cell, and is left out.", "Cl₂ and O₂ are taken as no richer than at 1000 K and 1 bar, and all else is at 0 K. With the Fermi level less than 1.38 eV above the valence-band top its energy is below zero, so it would form until it had pushed the Fermi level back. The supercell's shape and volume were held, and the strain around this Cl reaches its images, so the formation energies may be too high or too low.", "At a charge of −1 it has moved so far that it is really an interstitial beside a vacancy. Only the nearest neighbours are listed, so longer bonds may be left out. HSE06 often makes so wide a gap too narrow, by a few tenths of an eV or, in the widest, by over 2 eV, so levels may lie further from one edge or both than is given, and one just inside the true gap may be missed. The edges' error also passes into the formation energies of charged states, and of those with a shallow or localised carrier."]}, "run_times": {"this_property": ["Our DFT code, r²SCAN single point (28 atoms, 24 k-points): 12 s on 4 vCPUs (AMD EPYC).", "Our DFT code, HSE06 single point (28 atoms, 16 k-points): 62 s on 16 vCPUs (AMD EPYC).", "Our DFT code, r²SCAN single point with band energies (28 atoms, 54 k-points, bands at 4 k-points): 21 s on 4 vCPUs (AMD EPYC).", "Our DFT code, r²SCAN DFPT Γ-point phonons, permittivity and Born charges with their ground state (28 atoms, 24 k-points, further k-points of its own for the field's response): 67 s on 16 vCPUs (AMD EPYC).", "pydefect, finite-size charge corrections, 14 runs: 1 to 3 s each on 4 vCPUs (AMD EPYC), summing to 25 s.", "Our DFT code, r²SCAN single point, 4 runs (56 atoms, 1 k-point): from 11 s (charged cell) to 22 s (spin-polarised) on 4 vCPUs (Intel Xeon), summing to 57 s.", "Its runs, timed or not, include those on the perfect crystal, and any on an element, but not those behind its hull of competing phases."]}}